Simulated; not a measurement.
{"material": "amorphous SiO₂/largely crystalline HfO₂ with an oxide layer of 50% Gd and 50% Zr", "family": "dipole layers between amorphous silica and largely crystalline hafnia", "design": {"dopant": "Gd", "codopant": "Zr", "share": 50}, "added_cations_1e14_per_cm2": {"Gd": 3.63, "Zr": 3.63}, "method": "Learned potentials made this structure. NEP89 quenched the two films, and PET-MAD relaxed them, and then, with every mass set to 25 u, melted the middle of the stack at 5000 K, held it at 3200 K for 4.5 ps, cooled it to 1400 K in 9 ps and then to 100 K, and relaxed it. r²SCAN in VASP at 420 eV (PAW, Γ point, dipole correction) then relaxed it for up to 12 steps, towards 0.12 eV/Å. Atoms tagged 0 stayed where the potentials put them, and those tagged 2 moved as one body. A threshold shift is the vacuum step of a blank, which is the same stack with a layer of HfO₂, less this stack's. The learned potential is poor for open 4f shells, so it melted Y in place of Gd, and only the DFT relaxation tells the two apart. There Gd is trivalent, with its 4f electrons held in the core, so their levels are left out of the gap. Our DFT code has no PAW file of Eu, Gd or Yb with 4f in the core, so VASP calculated these cells. The undoped ones are our DFT code's.", "check_against_measurements": "This method missed its check: for six elements, differences between mean shifts were 0.32 V off, where 0.25 was allowed and predicting no change gives 0.44. That supports a large change's direction, and not its size. The other quantities are unchecked. Measured with Gd alone, in other stacks: about −0.35 V from a cap of unknown dose, though +0.11 V without the gate's silicon overlayer (Caraveo-Frescas et al., Applied Physics Letters, 2012). No measured shift was compared for Zr.", "limits": "There is no silicon channel, gate metal or fixed charge, and the layer was put at the interface by hand. The potentials have no explicit long-range electrostatics. PET-MAD's energies favour large dipoles more than r²SCAN's do, so it probably exaggerates differences between layers. The slab's free faces can set its gap. The melt's height is fixed by an assumed volume for each oxide, which the added thickness mostly repeats.", "note": "This is one small glass. Its step scatters from glass to glass by 0.6 to 1.2 V, depending on the layer, so only the mean of many is a prediction. A state's shares are of its weight inside VASP's PAW spheres, and another division would give other shares.", "zero_of_the_shifts": "The blank only adds HfO₂ to HfO₂, which should shift nothing, yet its vacuum step lies 0.26 ± 0.05 V from that of the stack with no layer, for an unknown cause. So the zero of these shifts is unsure by about that much, and those from the blank were mostly more negative than the measured ones. This layer's mean shift is negative from the blank and positive from the stack with no layer, so the calculation doesn't show which way it moves a threshold.", "threshold_shift_of_all_cells_V": {"mean": -0.202, "standard_error": 0.063, "cells": 128, "mean_from_the_stack_with_no_layer": 0.063}, "r2SCAN": {"vacuum_step_hafnia_less_silica_eV": -1.8, "slab_gap_eV": 3.713, "highest_filled_state_shares": {"Si": 0.0, "O": 0.94, "Hf": 0.01, "Zr": 0.01, "Gd": 0.04}, "lowest_empty_state_shares": {"Si": 0.0, "O": 0.15, "Hf": 0.85, "Zr": 0.0, "Gd": 0.0}, "threshold_shift_V": -0.175, "largest_force_left_eV_per_angstrom": 0.06, "dopants": {"Gd": {"effective_coordination_number": 5.92, "oxygen_bond_angstrom": 2.324, "share_of_its_oxygens_on_Si": 0.44, "share_of_its_oxygens_on_Hf": 0.52}, "Zr": {"effective_coordination_number": 4.88, "oxygen_bond_angstrom": 2.042, "share_of_its_oxygens_on_Si": 0.5, "share_of_its_oxygens_on_Hf": 0.4}}, "Si_O_Si_bridges": 41, "oxygens_on_one_Si": 14, "O_O_bonds": 0}, "structure_from_the_learned_potentials": {"cell_angstrom": [10.5, 10.5, 29.0], "elements": "Si Si O O O Si O Si Si O O Si O O Si O O O O O O Si O O Si Si Si Si O O O Si O O O O Si O Si O O O O O Si O O O Si O O Si O Si O O Si O O O Si O Si O O O O O Si O Si O O O O Hf O Hf O Hf O O Hf O Hf Hf O O Hf O O O Hf O Hf O Hf O O O Hf O Hf O Hf Hf O Hf O O O O O O O O O O O O Hf O O O O Hf Hf O O Hf O O O Hf Hf Hf O Hf O O Hf O O O Zr O Zr O O O O O O Gd O Gd O O O O O Zr Gd Zr O Gd", "tags": "0110110001000111101101101011110110011101111111001001001110100000110001002121111122221222211212122111112211122121112121212212121212222122211122111111111111111111111111", "positions_angstrom": [[5.265, 9.789, 6.124], [7.486, 5.818, 9.21], [2.822, 5.715, 14.86], [4.364, 3.748, 6.529], [8.649, 5.359, 10.296], [9.962, 4.2, 12.927], [2.082, 4.79, 7.18], [4.171, 7.804, 8.138], [0.012, 1.104, 6.851], [3.888, 9.819, 11.692], [4.382, 6.175, 7.857], [0.307, 8.926, 5.86], [2.952, 1.602, 7.334], [9.714, 2.728, 13.548], [1.153, 7.561, 11.32], [4.552, 0.356, 14.217], [2.355, 1.858, 14.206], [5.263, 8.869, 7.502], [8.766, 0.047, 11.09], [9.078, 4.396, 16.444], [6.665, 4.502, 8.65], [5.102, 9.008, 10.928], [1.782, 2.926, 9.082], [0.81, 10.486, 5.963], [3.927, 1.806, 14.565], [8.231, 9.89, 6.097], [3.446, 7.019, 15.714], [9.121, 8.966, 11.136], [3.196, 4.611, 12.393], [1.926, 8.664, 10.453], [0.596, 0.721, 8.349], [4.677, 3.922, 12.293], [8.569, 4.995, 13.108], [3.448, 6.298, 5.488], [4.139, 8.991, 5.198], [10.473, 8.481, 11.985], [2.477, 10.117, 10.961], [5.085, 3.514, 10.772], [2.056, 1.378, 8.667], [5.546, 8.064, 12.193], [9.284, 8.337, 9.67], [1.98, 6.921, 12.559], [6.612, 6.664, 10.254], [7.304, 2.132, 10.04], [10.219, 5.036, 10.156], [1.412, 0.46, 11.784], [1.498, 8.148, 5.069], [10.365, 4.466, 8.656], [7.296, 0.857, 11.108], [6.758, 9.815, 5.438], [2.825, 8.132, 7.279], [6.148, 3.186, 9.553], [8.307, 6.558, 7.949], [2.994, 7.885, 5.672], [4.405, 8.18, 9.703], [2.899, 0.466, 9.652], [2.258, 5.525, 13.332], [8.932, 0.849, 6.488], [0.649, 6.353, 10.369], [9.318, 9.075, 5.17], [3.603, 5.219, 6.749], [0.397, 2.699, 6.741], [4.455, 2.186, 7.136], [5.073, 0.924, 6.299], [5.882, 4.882, 12.748], [0.019, 4.039, 11.399], [5.297, 2.321, 8.535], [10.45, 8.149, 7.278], [1.056, 3.74, 7.849], [6.247, 10.139, 10.623], [9.045, 8.014, 8.108], [8.076, 9.159, 7.53], [2.027, 5.693, 23.872], [4.253, 2.258, 16.057], [9.023, 5.693, 23.868], [9.014, 8.7, 18.413], [4.733, 2.786, 13.459], [3.829, 5.549, 19.799], [8.85, 7.208, 19.984], [9.014, 3.641, 18.326], [9.016, 2.884, 23.928], [2.022, 0.443, 23.878], [0.274, 1.735, 23.506], [0.278, 0.481, 21.922], [7.657, 5.923, 16.1], [9.03, 9.572, 22.408], [9.028, 0.444, 23.879], [0.273, 3.207, 22.119], [3.775, 6.983, 23.504], [7.23, 4.785, 18.17], [5.577, 4.602, 20.354], [5.525, 8.133, 23.931], [7.157, 5.978, 19.768], [5.52, 0.442, 23.864], [1.851, 8.444, 18.327], [7.283, 0.476, 21.921], [2.026, 4.32, 22.4], [8.999, 4.628, 20.192], [2.018, 4.502, 20.3], [3.762, 4.285, 18.267], [3.842, 0.274, 19.769], [5.261, 1.542, 19.144], [9.02, 4.318, 22.402], [7.261, 5.729, 21.922], [0.19, 6.088, 19.847], [7.033, 0.674, 19.777], [7.766, 2.104, 18.625], [5.518, 4.323, 22.404], [2.027, 2.885, 23.928], [7.41, 7.296, 17.762], [2.025, 8.135, 23.93], [9.026, 10.122, 20.091], [1.995, 9.699, 20.285], [5.555, 9.752, 20.34], [7.28, 8.453, 22.119], [7.099, 9.83, 18.275], [5.52, 5.691, 23.882], [10.477, 10.243, 14.341], [3.763, 0.474, 21.916], [0.346, 4.829, 18.342], [5.526, 9.564, 22.401], [5.518, 2.883, 23.928], [0.062, 7.371, 18.2], [3.776, 8.45, 22.111], [2.181, 6.96, 19.616], [3.77, 1.734, 23.498], [7.318, 0.001, 16.186], [3.772, 3.197, 22.103], [10.462, 2.321, 18.945], [7.274, 6.982, 23.506], [0.278, 8.453, 22.109], [0.28, 5.73, 21.917], [7.268, 3.203, 22.109], [0.462, 0.611, 19.78], [0.278, 6.987, 23.5], [2.027, 9.571, 22.402], [3.779, 5.726, 21.92], [5.53, 8.302, 17.922], [2.334, 1.506, 19.232], [2.107, 7.417, 16.574], [7.271, 1.737, 23.5], [9.03, 8.133, 23.931], [7.001, 7.113, 14.373], [9.448, 6.728, 15.436], [7.033, 6.491, 12.365], [7.137, 1.92, 15.908], [1.909, 3.33, 18.329], [7.047, 1.538, 12.514], [0.761, 4.902, 13.709], [5.68, 9.323, 16.184], [4.63, 6.847, 16.815], [7.359, 9.882, 14.319], [3.739, 9.324, 18.302], [0.57, 5.464, 16.154], [5.352, 6.996, 19.52], [7.216, 3.077, 14.036], [3.854, 8.03, 14.574], [8.16, 8.178, 12.149], [1.472, 3.495, 16.512], [8.914, 9.347, 16.491], [6.415, 4.496, 15.586], [0.672, 1.217, 13.466], [5.696, 3.17, 17.322], [5.419, 9.13, 14.073], [0.372, 9.856, 18.25], [9.129, 8.542, 14.314]]}, "structure_after_r2SCAN": {"cell_angstrom": [10.5, 10.5, 29.0], "elements": "Si Si O O O Si O Si Si O O Si O O Si O O O O O O Si O O Si Si Si Si O O O Si O O O O Si O Si O O O O O Si O O O Si O O Si O Si O O Si O O O Si O Si O O O O O Si O Si O O O O Hf O Hf O Hf O O Hf O Hf Hf O O Hf O O O Hf O Hf O Hf O O O Hf O Hf O Hf Hf O Hf O O O O O O O O O O O O Hf O O O O Hf Hf O O Hf O O O Hf Hf Hf O Hf O O Hf O O O Zr O Zr O O O O O O Gd O Gd O O O O O Zr Gd Zr O Gd", "tags": "0110110001000111101101101011110110011101111111001001001110100000110001002121111122221222211212122111112211122121112121212212121212222122211122111111111111111111111111", "positions_angstrom": [[5.265, 9.789, 6.124], [7.479, 5.82, 9.196], [2.83, 5.713, 14.823], [4.364, 3.748, 6.529], [8.629, 5.348, 10.29], [9.974, 4.202, 12.888], [2.082, 4.79, 7.18], [4.171, 7.804, 8.138], [0.012, 1.104, 6.851], [3.89, 9.804, 11.684], [4.382, 6.175, 7.857], [0.307, 8.926, 5.86], [2.952, 1.602, 7.334], [9.727, 2.746, 13.546], [1.152, 7.563, 11.306], [4.586, 0.344, 14.167], [2.387, 1.865, 14.126], [5.263, 8.869, 7.502], [8.776, 0.052, 11.086], [8.966, 4.373, 16.312], [6.665, 4.502, 8.65], [5.109, 9.007, 10.912], [1.787, 2.927, 9.08], [0.81, 10.486, 5.963], [3.95, 1.783, 14.518], [8.231, 9.89, 6.097], [3.382, 7.046, 15.68], [9.128, 8.972, 11.122], [3.225, 4.603, 12.365], [1.93, 8.653, 10.43], [0.596, 0.721, 8.349], [4.706, 3.907, 12.278], [8.612, 5.045, 13.07], [3.448, 6.298, 5.488], [4.139, 8.991, 5.198], [10.477, 8.484, 11.978], [2.48, 10.105, 10.95], [5.103, 3.492, 10.761], [2.056, 1.378, 8.667], [5.539, 8.034, 12.158], [9.293, 8.335, 9.665], [2.004, 6.922, 12.527], [6.608, 6.682, 10.225], [7.325, 2.124, 10.015], [10.2, 5.028, 10.146], [1.398, 0.425, 11.777], [1.498, 8.148, 5.069], [10.365, 4.466, 8.656], [7.307, 0.865, 11.101], [6.758, 9.815, 5.438], [2.825, 8.132, 7.279], [6.164, 3.177, 9.542], [8.307, 6.558, 7.949], [2.994, 7.885, 5.672], [4.399, 8.184, 9.696], [2.901, 0.474, 9.656], [2.285, 5.522, 13.289], [8.932, 0.849, 6.488], [0.616, 6.347, 10.386], [9.318, 9.075, 5.17], [3.603, 5.219, 6.749], [0.397, 2.699, 6.741], [4.455, 2.186, 7.136], [5.073, 0.924, 6.299], [5.914, 4.869, 12.716], [0.003, 3.998, 11.361], [5.297, 2.321, 8.535], [10.45, 8.149, 7.278], [1.056, 3.74, 7.849], [6.254, 10.144, 10.632], [9.045, 8.014, 8.108], [8.076, 9.159, 7.53], [1.916, 5.726, 23.74], [4.227, 2.204, 16.029], [8.912, 5.726, 23.736], [8.913, 8.726, 18.347], [4.76, 2.786, 13.45], [3.728, 5.6, 19.685], [8.751, 7.23, 19.9], [8.925, 3.66, 18.212], [8.905, 2.916, 23.796], [1.911, 0.475, 23.746], [0.163, 1.767, 23.374], [0.167, 0.514, 21.79], [7.551, 5.959, 16.064], [8.918, 9.604, 22.276], [8.917, 0.477, 23.748], [0.162, 3.24, 21.988], [3.664, 7.015, 23.372], [7.203, 4.87, 18.059], [5.472, 4.629, 20.218], [5.414, 8.165, 23.799], [7.066, 6.022, 19.668], [5.409, 0.475, 23.732], [1.743, 8.476, 18.235], [7.172, 0.508, 21.79], [1.915, 4.353, 22.268], [8.909, 4.653, 20.084], [1.909, 4.541, 20.192], [3.626, 4.332, 18.173], [3.72, 0.291, 19.657], [5.141, 1.551, 19.078], [8.909, 4.351, 22.27], [7.15, 5.762, 21.79], [0.093, 6.11, 19.738], [6.911, 0.716, 19.691], [7.64, 2.206, 18.664], [5.407, 4.355, 22.272], [1.916, 2.917, 23.797], [7.3, 7.359, 17.72], [1.914, 8.168, 23.798], [8.92, 10.138, 20.002], [1.881, 9.714, 20.17], [5.432, 9.76, 20.212], [7.168, 8.486, 21.987], [7.007, 9.891, 18.197], [5.409, 5.723, 23.75], [10.535, 10.253, 14.384], [3.652, 0.506, 21.785], [0.232, 4.855, 18.236], [5.415, 9.597, 22.269], [5.406, 2.916, 23.797], [-0.032, 7.417, 18.148], [3.665, 8.482, 21.979], [2.091, 6.986, 19.505], [3.659, 1.766, 23.366], [7.231, 0.011, 16.121], [3.661, 3.23, 21.971], [10.346, 2.33, 18.833], [7.163, 7.015, 23.374], [0.167, 8.486, 21.977], [0.168, 5.763, 21.785], [7.156, 3.236, 21.977], [0.349, 0.632, 19.667], [0.167, 7.019, 23.368], [1.916, 9.603, 22.27], [3.668, 5.759, 21.788], [5.432, 8.372, 17.899], [2.211, 1.519, 19.16], [2.013, 7.422, 16.506], [7.16, 1.769, 23.368], [8.919, 8.165, 23.8], [6.916, 7.125, 14.332], [9.339, 6.762, 15.455], [7.035, 6.488, 12.321], [7.137, 1.941, 15.941], [1.793, 3.336, 18.26], [7.071, 1.563, 12.498], [0.779, 4.912, 13.643], [5.638, 9.286, 16.128], [4.534, 6.89, 16.814], [7.324, 9.905, 14.265], [3.621, 9.365, 18.19], [0.501, 5.46, 16.049], [5.26, 7.024, 19.45], [7.263, 3.102, 14.056], [3.774, 8.064, 14.536], [8.152, 8.186, 12.121], [1.347, 3.437, 16.44], [8.821, 9.383, 16.448], [6.315, 4.542, 15.545], [0.684, 1.221, 13.456], [5.592, 3.229, 17.313], [5.398, 9.084, 14.03], [0.271, 9.883, 18.157], [9.126, 8.581, 14.286]]}, "run_times": ["melt and quench of 2 cells with the learned potential PET-MAD, 64 runs (166 atoms): 2,068 to 4,930 s each on 4 vCPUs (AMD EPYC, Intel Xeon).", "r²SCAN relaxation in VASP, 128 runs (166 atoms): 1,004 to 11,550 s each on 16 vCPUs (AMD EPYC, Intel Xeon).", "HSE06 single point in VASP, 4 runs (166 atoms): 1,607 to 2,056 s each on 16 vCPUs (AMD EPYC, Intel Xeon)."]}